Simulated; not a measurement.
{"series": "Al(N(CH3)2)(acac)* (acac is acetylacetonate, C5H7O2), on the clean faces of conductors", "what_changes": "the face", "about": "These values are gathered from the members' own records, and the series may have further members that aren't given here. A pair of members is compared in the methods that have both. The methods disagree on it if two put it in opposite orders, each by more than any stated margin, and it's otherwise too close to tell if one is within that margin. Signs are counted likewise. A percentage is null where the mean size is within the margin. Agreement between methods doesn't show that they're right.", "quantities": [{"quantity": "the energy of Al(solid) + 7 CH4(g) + 2 H2O(g) + NH3(g) → Al(N(CH3)2)(acac)* + 11 H2(g), in eV", "methods_and_checks": ["Plane-wave PAW DFT. rev-vdW-DF2 made the structures and vibrations, from starts that learned potentials proposed, and r²SCAN+rVV10, optB88-vdW and RPBE are single points on those structures. optB88-vdW is close kin to rev-vdW-DF2, so their agreement shows little, and RPBE has no dispersion, so it binds large fragments too weakly. A star marks what is adsorbed. Each fragment is alone in its cell on a clean face, where a film that grows is crowded and rough. Energies are electronic, with no zero-point energy unless they say so. Against 9 binding energies of H, O and small molecules on Ru, Rh and Ir, derived from measurements, the mean absolute error was 0.33 eV (29% of the mean size) in rev-vdW-DF2, 0.49 (43%) in r²SCAN+rVV10, 0.33 (29%) in optB88-vdW and 0.29 (25%) in RPBE. In rev-vdW-DF2, all of them were too strong. RPBE's error is mostly that of NH₃ and two alkanes, which it binds too weakly or not at all. In rev-vdW-DF2, 7 differences between them of over 0.2 eV (0.61 on average) were 25% off, and 100% had the right sign. So rev-vdW-DF2 missed our pass mark (0.2 eV and 25%, with differences under 50% off and 85% right in sign). Trends between faces are barely tested. No measured case had a halogen, a precursor or a large ligand, or was on Mo or a compound. In all 26 whole reactions that were checked against tabulated enthalpies (of metal halides, carbonyls and RuO₄), all four methods put the way from the gaseous precursor to the film too far uphill, by a mean 1.6 to 1.9 eV a molecule (47% to 57% of the mean size). Their spread doesn't show this error, and how it's shared among the steps is unknown."], "members": [{"member": "Al₃Sc(111)", "rev-vdW-DF2": 3.6, "r²SCAN+rVV10": 4.39, "optB88-vdW": 3.15, "RPBE": 6.63}, {"member": "CoAl(110)", "rev-vdW-DF2": 2.84, "r²SCAN+rVV10": 3.53, "optB88-vdW": 2.37, "RPBE": 5.78}, {"member": "IrAl(110)", "rev-vdW-DF2": 2.44, "r²SCAN+rVV10": 3.03, "optB88-vdW": 1.94, "RPBE": 5.41}, {"member": "NiAl(100)", "rev-vdW-DF2": 2.03, "r²SCAN+rVV10": 2.58, "optB88-vdW": 1.44, "RPBE": 5.4}, {"member": "NiAl(110)", "rev-vdW-DF2": 3.13, "r²SCAN+rVV10": 3.77, "optB88-vdW": 2.66, "RPBE": 6.04}, {"member": "Ni₂Al₃(10-11)", "rev-vdW-DF2": 2.61, "r²SCAN+rVV10": 3.24, "optB88-vdW": 2.18, "RPBE": 5.95}, {"member": "RhAl(110)", "rev-vdW-DF2": 2.78, "r²SCAN+rVV10": 3.41, "optB88-vdW": 2.28, "RPBE": 5.73}, {"member": "RuAl(100)", "rev-vdW-DF2": 2.52, "r²SCAN+rVV10": 3.31, "optB88-vdW": 2.02, "RPBE": 5.85}, {"member": "RuAl(110)", "rev-vdW-DF2": 2.73, "r²SCAN+rVV10": 3.34, "optB88-vdW": 2.31, "RPBE": 5.84}, {"member": "η₂-CuAl(001)", "rev-vdW-DF2": 2.76, "r²SCAN+rVV10": 3.37, "optB88-vdW": 2.23, "RPBE": 6.26}, {"member": "θ-CuAl₂(001)", "rev-vdW-DF2": 3.17, "r²SCAN+rVV10": 3.94, "optB88-vdW": 2.62, "RPBE": 6.24}, {"member": "θ-CuAl₂(101)", "rev-vdW-DF2": 3.49, "r²SCAN+rVV10": 4.1, "optB88-vdW": 2.98, "RPBE": 6.71}], "agreement": {"margin": 0.05, "all methods but RPBE": {"on_each_member's_sign": {"agree": 12, "disagree": 0}, "on_each_pair's_order": {"agree": 59, "disagree": 1, "too_close_to_tell": 6}}, "all methods": {"on_each_member's_sign": {"agree": 12, "disagree": 0}, "on_each_pair's_order": {"agree": 47, "disagree": 12, "too_close_to_tell": 7}}, "r²SCAN+rVV10 against rev-vdW-DF2": {"on_each_member's_sign": {"agree": 12, "disagree": 0}, "on_each_pair's_order": {"agree": 60, "disagree": 1, "too_close_to_tell": 5}, "mean_difference": 0.659, "mean_absolute_difference_as_percent_of_the_mean_size": 23.2, "mean_absolute_difference_in_changes_between_members_as_percent_of_their_mean_size": 17.7}, "optB88-vdW against rev-vdW-DF2": {"on_each_member's_sign": {"agree": 12, "disagree": 0}, "on_each_pair's_order": {"agree": 61, "disagree": 0, "too_close_to_tell": 5}, "mean_difference": -0.493, "mean_absolute_difference_as_percent_of_the_mean_size": 17.4, "mean_absolute_difference_in_changes_between_members_as_percent_of_their_mean_size": 11.1}, "RPBE against rev-vdW-DF2": {"on_each_member's_sign": {"agree": 12, "disagree": 0}, "on_each_pair's_order": {"agree": 49, "disagree": 9, "too_close_to_tell": 8}, "mean_difference": 3.15, "mean_absolute_difference_as_percent_of_the_mean_size": 110.7, "mean_absolute_difference_in_changes_between_members_as_percent_of_their_mean_size": 45.3}}}]}